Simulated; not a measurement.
{"property": "core-level binding energies and their shifts (XPS)", "surface": "amorphous SiO₂ with 4.1 OH per nm²", "species": "IMe (1,3-dimethylimidazol-2-ylidene), after a reaction on the surface. It has become C5H9N2 (with H from the slab, with no bond to the surface). Within the slab 1 O–H bond opened.", "structure_from": "r²SCAN+rVV10 in our DFT code relaxed it, after a search with a learned potential. That search was for the whole adsorbate and met this product on the way, so other products may lie lower, and the barrier to it wasn't calculated. In that functional it lies at -2.22 eV from the clean slab and the free adsorbate.", "series": ["Core levels of the products of the adsorption of IMe on hydroxylated amorphous oxides, changing the oxide", "Core levels of the products of the adsorption of IMe on the metals, nitrides and oxides that meet in selective deposition, changing the surface", "Core levels of the products of the adsorption of IMe on amorphous SiO₂, changing how the surface is ended"], "slab": "The slab was cut from a glass that the learned potential PET-MAD-S 1.6 quenched from the melt, and that r²SCAN+rVV10 relaxed to zero stress. Its lower part is held, and the cut bonds there are capped with H or OH. That potential chose which silanols to condense, and annealed the top, and r²SCAN+rVV10 then chose among several forms. Here its cell has 60 O, 29 Si, 20 H, 5 C and 2 N in all, on 1.45 nm², which makes 0.69 of the added species per nm². This is one patch of 1.5 nm² of one glass, whose sites differ from each other and from other patches'. It has strained small rings, and hollows about 5 Å deep. The clean face is metastable, as a rearranged form of a slab of 101 atoms lies about 1.6 eV lower in r²SCAN+rVV10.", "definition": "A binding energy is the energy that takes one electron out of that atom's core shell, with the other electrons relaxed and the nuclei held, as in the main line of an X-ray photoelectron spectrum (XPS). It counts from the clean face's vacuum level, with the substrate's own lines held where they are on the clean face, as spectra are aligned in practice. A measured spectrum counts from the sample's Fermi level, and so lies several eV lower, so it's the distances between the lines here, the substrate's included, that compare with one. A shift is this line less the other, so that a positive one is a higher binding energy. Its initial-state part is the change in the depth of the shell's Kohn–Sham level without a hole, and its final-state part is the rest, which is negative where the hole is better screened. Satellites, multiplets and vibrations are left out.", "method": "Plane-wave PAW DFT in VASP 6.6.1, in r²SCAN, HSE06 and PBEsol, all on that one structure, with a cutoff of 450 eV, real-space projectors, Gaussian smearing of 0.05 eV, the Γ point, and the Coulomb kernel cut off across the vacuum. The PAW files are O, Si_GW, H, C and N_GW. Each energy is the difference of two self-consistent total energies, with and without the hole (ΔSCF). The hole is spherical and has no spin, and the rest of the core is frozen. The runs have no spin. The electron leaves the slab. Our own classical correction turns the thin slab, with a hole in every cell, into a thick solid with one hole. It treats the hole as a charge in a layered dielectric (after Komsa and Pasquarello, Phys. Rev. Lett. 110, 095505, 2013), whose permittivity is the slab's own answer to a field in r²SCAN. With a hole the bands' fillings are held, with few or no empty bands, so VASP's warnings of too few bands and of their order are expected. The energy is minimised until a step gains under 3 meV, or for at most 16 steps (twice, if those still gain over 30), in PBEsol from the ground state's orbitals, and then in each other functional from the last one's. That aims at the state which grows out of the ground state, though where the hole pulls an empty level down, electrons can drift into it. Charges are Bader's, from critic2, and count the hole's own. They're only a rough guide to a shift, since a hole makes its atom's basin swell, and the border between two atoms of one element moves easily. So a species' gain of Bader electrons overstates what the hole draws from the slab, most of all where its atom is bonded to the surface. A bond here is a distance within about 0.4 Å of the sum of two covalent radii.", "scale": "The calculation gives only differences, so each functional is made to match one measured line of each element, which no shift depends on: N 1s at 405.52 eV in NH3 gas (as given by Jana and Herbert, 2023); C 1s at 290.84 eV in CH4 gas (as given by Wang and Chong, 2025); O 1s at 539.9 eV in H2O gas (as given by Ozaki et al., 2016); Si 2p3/2 at 107.1 eV in SiH4 gas (our estimate from the 107.3 eV that Ozaki et al., 2016 give for Si 2p, which we take for the doublet's centre).", "known_errors": "Our lab check was on OH, water and small molecules on oxides, half of them on TiO₂. r²SCAN missed 14 measured shifts between two lines of one element in one sample by 0.30 eV on average, or 11% of their mean size (HSE06 by 0.31 eV and PBEsol by 0.29 eV), and by 1.1 at most, and had the right sign in 14 of the 14 of 0.2 eV or more. It missed 4 distances between lines of unlike elements by 0.34 eV on average, or 0.16% (HSE06 by 0.26 eV and PBEsol by 0.53 eV), and by 0.5 at most. That met our own marks. It had no case like this one, with such a species on this sort of substrate, so these values' errors may be larger. On the molecules by which we chose the PAW files, r²SCAN's shifts differed on average from those of all-electron PySCF, whose whole core relaxes, by 0.04 eV for N (1%; 8 molecules; 0.02 eV in the final-state part alone), 0.05 eV for C (1%; 10 molecules; 0.03 eV in the final-state part alone), 0.03 eV for O (2%; 8 molecules; 0.05 eV in the final-state part alone) and 0.18 eV for Si (7%; 6 molecules; 0.11 eV in the final-state part alone). In tests on a few insulators and semiconductors, a line moved by 0.03 eV on average and 0.16 at most with the holes twice as far apart, at the same coverage (21 holes, in PBEsol); by 0.03 eV on average and 0.10 at most with a thicker slab (9 holes, in PBEsol); by 0.01 eV on average and 0.08 at most with a finer k-mesh (15 holes, in PBEsol); by 0.03 eV on average and 0.13 at most with a cutoff of 600 eV and exact projectors (9 holes, in r²SCAN). Between our thin slabs of one compound, the distance of the substrate's own lines from each other varies by up to about 0.4 eV (0.7 in SrTiO₃). No shift of a surface species from a free molecule was checked against measurements, and such a one also has the error of the face's vacuum level. The lines are for this coverage, and include the field of the species in the other cells. In three PBEsol tests outside metals, a quarter of the coverage moved a line by 0.14 to 0.37 eV, or 14 to 27% of the species' change to the vacuum level. A line also depends on its structure: bonds 0.02 Å shorter moved one molecule's Hf 4f by 0.22 eV.", "substrate": {"about": "Its own lines are of a hole on one atom near the clean slab's middle, which is only 5 Å under its outermost atoms, moved by their initial-state shifts to the mean of that element's atoms there.", "binding_energy_eV": {"Si 2p3/2": {"r²SCAN": 108.86, "HSE06": 108.91, "PBEsol": 108.59}, "O 1s": {"r²SCAN": 538.2, "HSE06": 538.17, "PBEsol": 538.16}}, "standard_deviation_of_those_atoms'_levels_in_r²SCAN_eV": {"Si": 0.18, "O": 0.16}, "electronic_permittivity_in_the_slab's_middle_in_r²SCAN": 2.3, "change_of_the_vacuum_level_from_the_clean_face's_in_r²SCAN_eV": -0.49}, "lines": [{"line": "N 1s", "atom": "N1", "which_is": "N in C5H9N2 (which has no bond to the surface), bonded to 3 C", "atoms_like_it_with_itself": 2, "bond_lengths_ang": {"C": [1.33, 1.38, 1.46]}, "height_over_the_clean_face's_outermost_heavy_atom_ang": -0.7, "binding_energy_eV": {"r²SCAN": 407.67, "HSE06": 407.73, "PBEsol": 407.69}, "shifts": [{"from": "free IMe's N bonded to 3 C", "eV": {"r²SCAN": 1.87, "HSE06": 1.89, "PBEsol": 1.73}, "initial-state_part_in_r²SCAN_eV": 2.49, "final-state_part_in_r²SCAN_eV": -0.62}], "in_r²SCAN": {"bader_charge_without_and_with_the_hole_e": [-1.34, -1.21], "species'_gain_of_bader_electrons_with_the_hole": 0.07, "correction_for_the_hole's_images_already_included_eV": 2.31}}, {"line": "C 1s", "atom": "C2", "which_is": "C in C5H9N2 (which has no bond to the surface), bonded to 3 H and N", "atoms_like_it_with_itself": 2, "bond_lengths_ang": {"H": [1.09, 1.09, 1.09], "N": [1.46]}, "height_over_the_clean_face's_outermost_heavy_atom_ang": -1.5, "binding_energy_eV": {"r²SCAN": 292.22, "HSE06": 292.25, "PBEsol": 292.11}, "shifts": [{"from": "free IMe's C bonded to 3 H and N", "eV": {"r²SCAN": 0.46, "HSE06": 0.48, "PBEsol": 0.37}, "initial-state_part_in_r²SCAN_eV": 1.26, "final-state_part_in_r²SCAN_eV": -0.8}], "in_r²SCAN": {"bader_charge_without_and_with_the_hole_e": [0.34, -0.72], "species'_gain_of_bader_electrons_with_the_hole": 0.07, "range_of_the_like_atoms'_initial-state_shifts_from_this_one_eV": [0.0, 0.2], "correction_for_the_hole's_images_already_included_eV": 2.23}}, {"line": "C 1s", "atom": "C3", "which_is": "C in C5H9N2 (which has no bond to the surface), bonded to H and 2 N", "atoms_like_it_with_itself": 1, "bond_lengths_ang": {"H": [1.08], "N": [1.33, 1.33]}, "height_over_the_clean_face's_outermost_heavy_atom_ang": -0.4, "binding_energy_eV": {"r²SCAN": 293.04, "HSE06": 293.17, "PBEsol": 292.95}, "shifts": [{"from": "free IMe's C bonded to 2 N", "eV": {"r²SCAN": 2.99, "HSE06": 2.93, "PBEsol": 2.77}, "initial-state_part_in_r²SCAN_eV": 3.57, "final-state_part_in_r²SCAN_eV": -0.58}], "in_r²SCAN": {"bader_charge_without_and_with_the_hole_e": [1.05, -0.18], "species'_gain_of_bader_electrons_with_the_hole": 0.07, "correction_for_the_hole's_images_already_included_eV": 2.32}}, {"line": "C 1s", "atom": "C4", "which_is": "C in C5H9N2 (which has no bond to the surface), bonded to H, C and N", "atoms_like_it_with_itself": 2, "bond_lengths_ang": {"H": [1.08], "C": [1.36], "N": [1.38]}, "height_over_the_clean_face's_outermost_heavy_atom_ang": -0.2, "binding_energy_eV": {"r²SCAN": 292.13, "HSE06": 292.19, "PBEsol": 292.11}, "shifts": [{"from": "free IMe's C bonded to H, C and N", "eV": {"r²SCAN": 1.24, "HSE06": 1.24, "PBEsol": 1.14}, "initial-state_part_in_r²SCAN_eV": 1.83, "final-state_part_in_r²SCAN_eV": -0.59}], "in_r²SCAN": {"bader_charge_without_and_with_the_hole_e": [0.38, -0.74], "species'_gain_of_bader_electrons_with_the_hole": 0.06, "correction_for_the_hole's_images_already_included_eV": 2.33}}, {"line": "O 1s", "atom": "O5", "which_is": "surface O bonded to Si", "atoms_like_it_with_itself": 1, "bond_lengths_ang": {"Si": [1.57]}, "hydrogen_bonds": ["accepted from O, 1.41 Å from the H", "accepted from O, 1.72 Å from the H"], "height_over_the_clean_face's_outermost_heavy_atom_ang": -0.6, "binding_energy_eV": {"r²SCAN": 535.5, "HSE06": 535.44, "PBEsol": 535.63}, "shifts": [{"from": "the substrate's own line", "eV": {"r²SCAN": -2.71, "HSE06": -2.73, "PBEsol": -2.53}, "initial-state_part_in_r²SCAN_eV": -2.46, "final-state_part_in_r²SCAN_eV": -0.25}], "in_r²SCAN": {"bader_charge_without_and_with_the_hole_e": [-1.53, -0.84], "correction_for_the_hole's_images_already_included_eV": 2.25}}], "agreement_of_the_functionals": {"shifts_whose_sign_they_agree_on": 5, "shifts_whose_sign_they_disagree_on": 0, "their_mean_span": "0.16 eV, or 9% of the shifts' mean size"}, "clean_face's_top_atoms'_binding_energies_in_r²SCAN_eV": ["O bonded to H and Si, 0.0 Å deep: 537.80", "O bonded to H and Si, 0.4 Å deep: 538.92", "O bonded to 2 Si, 2.8 Å deep: 538.15"], "structure": {"about": "In Å, with z along the outward normal. The atoms with lines are numbered, and the rest of the species and the slab's nearest atoms follow.", "cell_ang": [[12.048, 0.0, 0.0], [-0.184, 12.041, 0.0], [0.0, 0.0, 23.0]], "atoms": ["N1 0.00 0.00 0.00", "C2 0.43 -1.18 -0.75", "C3 0.79 1.02 0.33", "C4 -1.24 0.20 0.55", "O5 4.97 0.43 0.10", "H 1.82 1.17 0.05", "C 0.59 3.11 1.64", "N 0.08 1.87 1.08", "C -1.20 1.37 1.23", "H 0.04 3.96 1.23", "H 0.49 3.09 2.73", "H 1.64 3.20 1.38", "H -1.96 1.90 1.77", "H -2.06 -0.49 0.39", "H -0.41 -1.53 -1.34", "H 1.25 -0.90 -1.40", "H 0.75 -1.95 -0.06", "H 4.21 -0.69 0.48", "Si 4.69 1.74 -0.72", "H 6.64 0.48 0.47", "O 3.49 2.66 -0.08", "O 3.46 -1.76 -1.97", "O 3.70 -1.60 0.66", "O 10.73 4.98 -0.56", "O 10.20 9.46 -3.22", "H 3.42 3.57 -0.38", "O 2.60 -3.73 -0.45", "O 9.94 12.11 -2.78", "O 6.05 2.69 -0.77", "O 7.58 0.84 0.41", "O 4.32 1.47 -2.32", "O 8.56 3.27 -0.05", "O 12.98 6.22 -0.50", "Si 9.54 10.86 -3.78", "Si 3.76 -2.59 -0.57", "Si 7.54 2.10 -0.60", "O 10.40 2.68 -1.74", "Si 11.80 5.78 -1.49", "Si 9.59 3.96 -1.10", "O 11.17 7.12 -2.17", "Si 10.24 7.82 -3.31"]}, "run_times": ["the ground state of a slab in VASP, in PBEsol and then r²SCAN and then HSE06, with its answer to a field (116 atoms): 967 s on 16 vCPUs (AMD EPYC).", "a core hole of a slab in VASP, in PBEsol and then r²SCAN and then HSE06, 5 runs (116 atoms): 552 to 5,624 s each on 16 vCPUs (AMD EPYC)."]}